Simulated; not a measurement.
{"formula": "YbBrCl2", "space_group": "C2/m", "property": "orbital make-up of the electronic states", "method": {"name": "r²SCAN+rVV10, with Löwdin's projections of the states", "program": "our DFT code", "known_error": "In our tests on 61 crystals, our DFT code and VASP agreed within 0.05 eV on a centre and 1 point on a share nine times in ten, but another choice of orbitals often changes a share by 10 to 60% of itself, and typically moves a centre by 0.1 eV, or by 0.3 for an early metal's d and 0.7 for a metal's p."}, "notes": ["Our DFT code projects the states on free atoms' orbitals, made orthogonal by Löwdin's method, and our own script averages over energy, so counts and shares are approximate.", "A shell's centre is the mean energy of the middle 80% of its filled states, over all its element's atoms, and its marks are the means around their 10% and 90% points. Its count includes its share of the bonds, so a formally empty shell has one too.", "Energies are from the valence-band top, and states are counted down to −12 eV, or −17 for Yb 5d, Br 4p and Cl 3p. A shell may have gaps between its marks, so its centre is a mean and needn't be a level. Weight in a distant band can pull a mark far out, and the centre too.", "The shares of the highest filled and the lowest empty state are means over any states that are degenerate with them. Those within 0.3 eV can differ, since a flatter band nearby can outweigh that state.", "The rest of the states lies in shells that aren't named, such as most elements' outer s, or in no orbital, as between the atoms. Most metals' empty p shells aren't projected on, so their neighbours' counts and shares take in part of that weight.", "The d shell of Yb is wide enough to take in part of the neighbours' states, so its weight in the filled states can be too high.", "These states are calculated without spin–orbit coupling, which would split Br 4p and Yb 4f.", "The remaining notes are on the crystal's structure and ground state.", "r²SCAN binds trivalent Yb too weakly, by about 0.6 eV for each Yb atom beyond its usual error, and divalent YbCl₂ by 0.4, in our tests against measurement. It also puts Yb's filled 4f levels too high, which narrows the gap of a compound of divalent Yb or closes it.", "Beside the open 4f shell of trivalent Ce, Eu or Yb, the gap in r²SCAN+rVV10 usually opens at the 4f levels, and was 4 to 8 times too narrow in our tests on five oxides.", "r²SCAN+rVV10 can choose the wrong magnetic order, or give one to a crystal that really has none."], "caution": "The crystal's structure or ground state is in some doubt; see the notes after the results.", "structure": {"cell": {"a": 6.732, "b": 12.005, "c": 6.282, "beta": 109.72}, "sites": [["Yb", "4g", 0, 0.1692, 0], ["Br", "4i", 0.2383, 0, 0.2605], ["Cl", "8j", 0.2481, 0.1787, 0.76]], "relaxed_in": "r²SCAN+rVV10", "starting_structure": "a guess, made by putting other elements into another crystal's structure, and relaxing or resizing it with learned potentials"}, "values": {"filled_shells": {"Yb 5d": {"electrons_per_atom": 1.8, "centre_eV": null, "lower_mark_eV": null, "upper_mark_eV": -1.0}, "Yb 4f": {"electrons_per_atom": 13.1, "centre_eV": -1.57, "lower_mark_eV": -2.4, "upper_mark_eV": -0.7}, "Br 4p": {"electrons_per_atom": 5.3, "centre_eV": -1.0, "lower_mark_eV": -2.3, "upper_mark_eV": -0.2}, "Cl 3p": {"electrons_per_atom": 5.4, "centre_eV": -1.74, "lower_mark_eV": -2.8, "upper_mark_eV": -0.6}}, "shares_within_0.3_eV_of_the_valence_band_top_percent": {"Br 4p": 60, "Cl 3p": 22, "Yb 4f": 14, "Yb 5d": 2, "the rest": 1}, "shares_within_0.3_eV_of_the_conduction_band_bottom_percent": {"Yb 4f": 82, "Cl 3p": 9, "Br 4p": 9}, "shares_of_the_highest_filled_state_percent": {"Br 4p": 57, "Cl 3p": 23, "Yb 4f": 17, "Yb 5d": 1, "the rest": 1}, "shares_of_the_lowest_empty_state_percent": {"Yb 4f": 92, "Cl 3p": 5, "Br 4p": 3}}, "ground_state": {"method": "r²SCAN+rVV10", "program": "our DFT code", "energy_above_hull_meV_per_atom": 0, "magnetic_order": "antiferromagnetic"}, "notes_on_the_results": {"notes": ["Part of Yb 5d lies far down, among the s bands, which pull its lower mark down to −13.8 eV, and can pull its centre too, which comes out at −4.75 eV, so neither is given as a value.", "The remaining notes are on the crystal's structure and ground state.", "Learned potentials relaxed some other structures of this formula and put them higher, and DFT didn't calculate them, so one may still be lower."]}, "run_times": {"this_property": ["Our DFT code, r²SCAN+rVV10 single point with density of states (8 atoms, 5×5×5 k-mesh, 10×10×10 k-mesh for the density of states, spin-polarised): 3.8 min on 16 vCPUs (Intel Xeon)."]}}